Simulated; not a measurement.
{"formula": "TlPb2LaS4", "space_group": "P2/m", "property": "refractive index and optical absorption", "method": {"name": "r²SCAN with spin–orbit coupling, by independent particles, with the shift that would give HSE06's gap without the coupling, and without excitons, local fields or phonons", "program": "dft", "known_error": "In our tests it missed 15 measured gaps of compounds of Tl, Pb or Bi by 0.4 eV on average, mostly too low, and eight refractive indices were 4% too high."}, "notes": ["Each transition is smeared by 0.1 eV, which limits how well an onset is placed.", "r²SCAN misplaces the f levels of La, so the transitions from or to them are unreliable.", "The remaining notes are on the crystal's structure and ground state.", "The ground state's two gaps alone don't show whether spin–orbit coupling has inverted the bands.", "Without spin–orbit coupling, the gap in r²SCAN+rVV10 of a compound of Pb, Bi or Po can be far wider than the real one, as it is in PbTe and Bi₂Te₃.", "With spin–orbit coupling a gap in r²SCAN+rVV10 is usually too narrow, unless the bands are inverted, so it needn't be nearer the real one than the gap without."], "caution": "Some of these results are doubtful; see the notes after them.", "values": {"refractive_index_at_long_wavelengths": 3.27, "electronic_permittivity": 10.7, "refractive_index_at_589_nm": 3.74, "refractive_index_at_589_nm_by_polarisation": {"at 51° from c": 3.7, "along b": 3.71, "at 32° from a": 3.82}, "birefringence_at_long_wavelengths": 0.077, "birefringence_at_589_nm": 0.113, "abbe_number": null, "onset_of_direct_absorption_at_1_per_μm_eV": 1.0, "onset_above_band_gap_eV": 0.27, "onset_of_direct_absorption_at_10_per_μm_eV": 2.08, "direct_absorption_at_589_nm_per_μm": 11, "efficiency_of_an_ideal_solar_cell_0.5_μm_thick_by_direct_absorption_percent": 19.6}, "structure": {"cell": {"a": 7.292, "b": 4.243, "c": 7.38, "beta": 108.7}, "sites": [["Tl", "1a", 0, 0, 0], ["Pb", "1e", 0.5, 0.5, 0], ["Pb", "1g", 0.5, 0, 0.5], ["La", "1f", 0, 0.5, 0.5], ["S", "2m", 0.245, 0, 0.734], ["S", "2n", 0.2551, 0.5, 0.2715]], "relaxed_in": "r²SCAN+rVV10", "starting_structure": "a calculated one from the Alexandria database"}, "ground_state": {"method": "r²SCAN+rVV10", "program": "dft", "energy_above_hull_meV_per_atom": 58, "magnetic_order": "none"}, "notes_on_the_results": {"notes": ["Every transition is moved up by 0.21 eV, which without the coupling would make the least direct gap 1.21 eV, as in HSE06. The coupling narrows r²SCAN's least direct gap by 0.41 eV, to 0.59 eV, which the shift makes 0.80 eV. It narrows r²SCAN's band gap by 0.45 eV, and the same change turns the 1.19 eV in HSE06 into 0.74 eV.", "The polarisations' onsets lie close together: their spread, from where one reaches 1 per μm to where all do, is 0.07 eV.", "Up to 8 eV, the mean ε₂, smoothed by 0.1 eV, has a peak of 17 at 4.2 eV.", "Light of 589 nm lies above the direct gap, so the index there is the real part of a complex one, which we haven't tested and which can change fast with the wavelength. The mean index rises by 0.1296 from 656 to 486 nm, for an Abbe number of 21.2, which doesn't count, since the crystal absorbs at or near those wavelengths.", "Sunlight (AM1.5G) offers 58.4 mA/cm² above the band gap of 0.74 eV, of which a film 500 nm thick on a mirror, with no reflection at its front, absorbs 47.0 by direct transitions. With only the radiative loss of a perfect absorber with that gap, a film's efficiency would be 19.6%.", "Without the coupling, by the same functional and shift, absorption would reach 1 per μm at 1.48 eV, which is 0.29 eV above its band gap of 1.19 eV; the spread between polarisations would be 0.24 eV; at 589 nm the absorption would be 5.8 per μm and the index 3.55; a film's efficiency would be 25.8%."]}, "run_times": {"this_property": ["r²SCAN single point, 2 runs (8 atoms): 5 s (48 k-points) and 11 s (180 k-points) on 4 vCPUs (Intel Xeon).", "r²SCAN single point with band energies (8 atoms, 120 k-points, bands at 185 k-points): 14 s on 16 vCPUs (Intel Xeon).", "r²SCAN single point with band energies (8 atoms, 120 k-points, bands at 15 k-points): 9 s on 4 vCPUs (Intel Xeon).", "HSE06 single point with band energies (8 atoms, 80 k-points, bands at 5 k-points): 25 s on 16 vCPUs (Intel Xeon).", "r²SCAN+SOC single point with band energies (8 atoms, 80 k-points, with a search for the band edges over many further k-points): 11 s on 16 vCPUs (Intel Xeon).", "r²SCAN+SOC ground state and band symmetries (8 atoms, 96 k-points): 66 s on 16 vCPUs (Intel Xeon).", "r²SCAN+SOC single point with independent-particle optics (8 atoms, 250 k-points, 2,000-point k-mesh for the optics, 180 bands): 11 min on 16 vCPUs (Intel Xeon).", "r²SCAN single point with independent-particle optics (8 atoms, 250 k-points, 2,000-point k-mesh for the optics, 90 bands): 95 s on 16 vCPUs (Intel Xeon).", "r²SCAN single point with independent-particle optics (8 atoms, 144 k-points, 72-point k-mesh for the optics, 90 bands, k·p interpolation between the k-points): 41 s on 4 vCPUs (Intel Xeon).", "Together these used 4.0 vCPU-hours."]}}